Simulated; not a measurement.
{"formula": "C4H8Br2O2Zn", "space_group": "P2_1/c", "property": "orbital make-up of the electronic states", "method": {"name": "r²SCAN+rVV10, with Löwdin's projections of the states", "program": "our DFT code", "known_error": "In our tests on 61 crystals, our DFT code and VASP agreed within 0.05 eV on a centre and 1 point on a share nine times in ten, but another choice of orbitals often changes a share by 10 to 60% of itself, and typically moves a centre by 0.1 eV, or by 0.3 for an early metal's d and 0.7 for a metal's p."}, "notes": ["Our DFT code projects the states on free atoms' orbitals, made orthogonal by Löwdin's method, and our own script averages over energy, so counts and shares are approximate.", "A shell's centre is the mean energy of the middle 80% of its filled states, over all its element's atoms, and its marks are the means around their 10% and 90% points. Its count includes its share of the bonds, so a formally empty shell has one too.", "What a shell has below the lowest energy that is counted, as in the 2s bands of N, O and F, is left out, so its count can be short.", "In our tests against measurement (in arXiv:1505.05245 and arXiv:2007.11150), r²SCAN put the d states of Zn and Cd 1.6 to 3.2 eV too high.", "Energies are from the valence-band top, and states are counted down to −12 eV, or −17 for Zn 3d. A shell may have gaps between its marks, so its centre is a mean and needn't be a level. Weight in a distant band can pull a mark far out, and the centre too.", "The shares of the highest filled and the lowest empty state are means over any states that are degenerate with them. Those within 0.3 eV can differ, since a flatter band nearby can outweigh that state.", "These states are calculated without spin–orbit coupling, which would split Br 4p.", "The remaining notes are on the crystal's structure and ground state.", "The gap in r²SCAN+rVV10 is typically 20 to 30% too narrow, by our tests."], "caution": "Some of these results are doubtful; see the notes after them.", "values": {"filled_shells": {"Zn 3d": {"electrons_per_atom": 10.0, "centre_eV": -5.03, "lower_mark_eV": -5.8, "upper_mark_eV": -3.8}, "H 1s": {"electrons_per_atom": 0.7, "centre_eV": -5.01, "lower_mark_eV": -9.5, "upper_mark_eV": -1.9}, "C 2p": {"electrons_per_atom": 2.8, "centre_eV": -5.15, "lower_mark_eV": -8.2, "upper_mark_eV": -2.2}, "O 2p": {"electrons_per_atom": 4.5, "centre_eV": -4.5, "lower_mark_eV": -9.2, "upper_mark_eV": -0.9}, "Br 4p": {"electrons_per_atom": 5.6, "centre_eV": -0.76, "lower_mark_eV": -2.6, "upper_mark_eV": -0.1}}, "shares_within_0.3_eV_of_the_valence_band_top_percent": {"Br 4p": 84, "O 2p": 7, "C 2p": 4, "Zn 3d": 2, "H 1s": 1, "the rest": 1}, "shares_within_0.3_eV_of_the_conduction_band_bottom_percent": {"C 2p": 19, "Br 4p": 13, "H 1s": 8, "O 2p": 1, "the rest": 58}, "shares_of_the_highest_filled_state_percent": {"Br 4p": 82, "O 2p": 7, "C 2p": 5, "Zn 3d": 3, "H 1s": 1, "the rest": 2}, "shares_of_the_lowest_empty_state_percent": {"H 1s": 15, "C 2p": 14, "Br 4p": 12, "the rest": 58}}, "structure": {"cell": {"a": 7.065, "b": 11.779, "c": 11.086, "beta": 119.25}, "sites": [["Zn", "4e", 0.1151, 0.1836, 0.2694], ["H", "4e", 0.1324, 0.5561, 0.8442], ["H", "4e", 0.1464, 0.1326, 0.9787], ["H", "4e", 0.2242, 0.6167, 0.572], ["H", "4e", 0.2382, 0.5066, 0.0173], ["H", "4e", 0.2761, 0.5537, 0.444], ["H", "4e", 0.3545, 0.0805, 0.1415], ["H", "4e", 0.4047, 0.6925, 0.0191], ["H", "4e", 0.4896, 0.6397, 0.902], ["C", "4e", 0.1765, 0.5498, 0.4941], ["C", "4e", 0.1912, 0.0655, 0.0562], ["C", "4e", 0.2783, 0.5279, 0.9363], ["C", "4e", 0.4523, 0.6169, 0.9838], ["O", "4e", 0.045, 0.0705, 0.1129], ["O", "4e", 0.3521, 0.0742, 0.3986], ["Br", "4e", 0.1818, 0.6817, 0.1955], ["Br", "4e", 0.2878, 0.1545, 0.7544]], "relaxed_in": "r²SCAN+rVV10", "starting_structure": "a measured one from the Crystallography Open Database"}, "ground_state": {"method": "r²SCAN+rVV10", "program": "our DFT code", "energy_above_hull_meV_per_atom": 164, "magnetic_order": "none"}, "notes_on_the_results": {"notes": ["The rest of the states lies in shells that aren't named, such as most elements' outer s, or in no orbital, as between the atoms. At the conduction-band bottom it is so large that the named shells are a poor description. Most metals' empty p shells aren't projected on, so their neighbours' counts and shares take in part of that weight."]}, "run_times": {"this_property": ["Our DFT code, r²SCAN+rVV10 single point with density of states (68 atoms, 36 k-points, 240-point k-mesh for the density of states): 2.2 min on 16 vCPUs (AMD EPYC)."]}}